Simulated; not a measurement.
{"property": "core-level binding energies and their shifts (XPS)", "surface": "Si(100)-(2×1), with one H on each dimer atom", "species": "What this step leaves on the surface.", "step": "Ligand exchange on a hydrogen-ended face, on Si(100)-(2×1), with one H on each dimer atom: Ir(acac)₃ binds at Si–H and loses acac as Hacac", "equation": "Si–H* + Ir(acac)₃ → Si–Ir(acac)₂* + Hacac", "notation": "A star marks what is bound to the surface. acac is acetylacetonato.", "molecules": ["Ir(acac)₃, tris(acetylacetonato)iridium", "Hacac, acetylacetone (enol)"], "structure_from": "r²SCAN+rVV10 in our DFT code relaxed it, after a search with a learned potential. In that functional the step's energy is -0.17 eV, where a negative one is downhill. That doesn't show that the step occurs, and the product may have lower forms.", "series": ["Core levels after a step on several surfaces: Ir(acac)₃ binds at X–H and loses acac as Hacac, changing the surface", "Core levels after a step on Si(100)-(2×1), with one H on each dimer atom: M(acac)₃ binds at Si–H and loses acac as Hacac, changing the central atom M"], "slab": "The slab was cut from the bulk crystal, with 7 atomic layers and an H-capped back. The lowest 2 layers and their H are held. Here its cell has 56 Si, 37 H, Ir, 10 C and 4 O in all, on 1.18 nm², which makes 0.85 of the added species per nm². This is the flat monohydride, whereas a wafer that was last cleaned in HF is rougher and richer in H.", "definition": "A binding energy is the energy that takes one electron out of that atom's core shell, with the other electrons relaxed and the nuclei held, as in the main line of an X-ray photoelectron spectrum (XPS). It counts from the clean face's vacuum level, with the substrate's own lines held where they are on the clean face, as spectra are aligned in practice. A measured spectrum counts from the sample's Fermi level, and so lies several eV lower, so it's the distances between the lines here, the substrate's included, that compare with one. A shift is this line less the other, so that a positive one is a higher binding energy. Its initial-state part is the change in the depth of the shell's Kohn–Sham level without a hole, and its final-state part is the rest, which is negative where the hole is better screened. Satellites, multiplets and vibrations are left out.", "method": "Plane-wave PAW DFT in VASP 6.6.1, in r²SCAN, HSE06 and PBEsol, all on that one structure, with a cutoff of 450 eV, real-space projectors, Gaussian smearing of 0.05 eV, a shifted 2×2 mesh, and the Coulomb kernel cut off across the vacuum. The PAW files are Si_GW, H, Ir, C and O. Each energy is the difference of two self-consistent total energies, with and without the hole (ΔSCF). The hole is spherical and has no spin, and the rest of the core is frozen. The runs have no spin. The electron leaves the slab. Our own classical correction turns the thin slab, with a hole in every cell, into a thick solid with one hole. It treats the hole as a charge in a layered dielectric (after Komsa and Pasquarello, Phys. Rev. Lett. 110, 095505, 2013), whose permittivity is the slab's own answer to a field in r²SCAN. With a hole the bands' fillings are held, with few or no empty bands, so VASP's warnings of too few bands and of their order are expected. The energy is minimised until a step gains under 3 meV, or for at most 16 steps (twice, if those still gain over 30), in PBEsol from the ground state's orbitals, and then in each other functional from the last one's. That aims at the state which grows out of the ground state, though where the hole pulls an empty level down, electrons can drift into it. HSE06 took one point of that mesh, plus r²SCAN's change from there to the whole mesh. Charges are Bader's, from critic2, and count the hole's own. They're only a rough guide to a shift, since a hole makes its atom's basin swell, and the border between two atoms of one element moves easily. So a species' gain of Bader electrons overstates what the hole draws from the slab, most of all where its atom is bonded to the surface. A bond here is a distance within about 0.4 Å of the sum of two covalent radii.", "scale": "The calculation gives only differences, so each functional is made to match one measured line of each element, which no shift depends on: Ir 4f7/2 at 60.8 eV from the Fermi level in iridium (as given by the X-Ray Data Booklet), with HSE06 made to match r²SCAN on Ir(acac)3 gas instead; O 1s at 539.9 eV in H2O gas (as given by Ozaki et al., 2016); C 1s at 290.84 eV in CH4 gas (as given by Wang and Chong, 2025); Si 2p3/2 at 107.1 eV in SiH4 gas (our estimate from the 107.3 eV that Ozaki et al., 2016 give for Si 2p, which we take for the doublet's centre). ", "known_errors": "Our lab check was on bare and ended faces of Si, Ge, diamond and SiC, small organic molecules on Si and Ge, and bare III–V faces. r²SCAN missed 31 measured shifts between two lines of one element in one sample by 0.12 eV on average, or 25% of their mean size (HSE06 by 0.12 eV and PBEsol by 0.14 eV), and by 0.6 at most, and had the right sign in 24 of the 25 of 0.2 eV or more. It missed 6 distances between lines of unlike elements by 0.17 eV on average, or 0.06% (HSE06 by 0.16 eV and PBEsol by 0.24 eV), and by 0.3 at most. In a change of those from one species or surface to another it missed by 0.23 eV, or 25% of the changes' mean size. That met our own marks. It had no case like this one, with such a species on this sort of substrate, so these values' errors may be larger. A transition metal's own line in a compound is less sure: r²SCAN missed 6 measured shifts of Ti, Cr, Fe and Co between gases by 0.45 eV on average, or 18% (HSE06 by 0.30 eV). The scale of Ir is set in a metallic crystal, and carries over to other materials less well. On such scales r²SCAN's binding energies of gases were off from measurements by -0.1 to +0.1 eV for Sn, -1.2 to -0.3 eV for Ti, -1.1 to -0.3 eV for Cr, +0.3 to +0.4 eV for Fe and +0.2 to +0.9 eV for Co (at most 0.3%), and no other element was tested. A distance between such a line and another element's has that error too, and shifts between like compounds should be surer. On the molecules by which we chose the PAW files, r²SCAN's shifts differed on average from those of all-electron PySCF, whose whole core relaxes, by 0.03 eV for O (2%; 8 molecules; 0.05 eV in the final-state part alone), 0.05 eV for C (1%; 10 molecules; 0.03 eV in the final-state part alone) and 0.18 eV for Si (7%; 6 molecules; 0.11 eV in the final-state part alone). No all-electron calculation has tested the frozen core of Ir. In tests on a few insulators and semiconductors, a line moved by 0.03 eV on average and 0.16 at most with the holes twice as far apart, at the same coverage (21 holes, in PBEsol); by 0.03 eV on average and 0.10 at most with a thicker slab (9 holes, in PBEsol); by 0.01 eV on average and 0.08 at most with a finer k-mesh (15 holes, in PBEsol); by 0.03 eV on average and 0.13 at most with a cutoff of 600 eV and exact projectors (9 holes, in r²SCAN). No shift of a surface species from a free molecule was checked against measurements, and such a one also has the error of the face's vacuum level. The lines are for this coverage, and include the field of the species in the other cells. In three PBEsol tests outside metals, a quarter of the coverage moved a line by 0.14 to 0.37 eV, or 14 to 27% of the species' change to the vacuum level. A line also depends on its structure: bonds 0.02 Å shorter moved one molecule's Hf 4f by 0.22 eV.", "substrate": {"about": "Its own lines are of a hole on one atom near the clean slab's middle, which is only 4 Å under its outermost atoms, moved by their initial-state shifts to the mean of that element's atoms there.", "binding_energy_eV": {"Si 2p3/2": {"r²SCAN": 103.85, "HSE06": 103.91, "PBEsol": 103.99}}, "standard_deviation_of_those_atoms'_levels_in_r²SCAN_eV": {"Si": 0.17}, "electronic_permittivity_in_the_slab's_middle_in_r²SCAN": 11.5, "change_of_the_vacuum_level_from_the_clean_face's_in_r²SCAN_eV": -1.02}, "lines": [{"line": "Ir 4f7/2", "atom": "Ir1", "which_is": "Ir in C10H14IrO4, bonded to 4 O, and to Si of the surface", "atoms_like_it_with_itself": 1, "bond_lengths_ang": {"O": [2.0, 2.0, 2.01, 2.01], "surface Si": [2.31]}, "height_over_the_clean_face's_outermost_heavy_atom_ang": 2.5, "binding_energy_eV": {"r²SCAN": 66.28, "HSE06": 66.07, "PBEsol": 66.06}, "shifts": [{"from": "free Ir(acac)3's Ir bonded to 6 O", "eV": {"r²SCAN": -0.99, "HSE06": -1.2, "PBEsol": -1.06}, "initial-state_part_in_r²SCAN_eV": 0.51, "final-state_part_in_r²SCAN_eV": -1.5}], "in_r²SCAN": {"bader_charge_without_and_with_the_hole_e": [0.56, 0.65], "species'_gain_of_bader_electrons_with_the_hole": 0.34, "correction_for_the_hole's_images_already_included_eV": 2.87}}, {"line": "O 1s", "atom": "O2", "which_is": "O in C10H14IrO4, bonded to C and Ir", "atoms_like_it_with_itself": 4, "bond_lengths_ang": {"C": [1.28], "Ir": [2.01]}, "height_over_the_clean_face's_outermost_heavy_atom_ang": 2.5, "doubt": "Its energy was slow to settle, probably as electrons drifted into a level that the hole pulls down. So every functional's value may include some or all of that transfer, and a measured line may be split, or lie higher. ", "binding_energy_eV": {"r²SCAN": 536.86, "HSE06": 536.83, "PBEsol": 536.93}, "shifts": [{"from": "free Ir(acac)3's O bonded to C and Ir", "eV": {"r²SCAN": -0.1, "HSE06": -0.09, "PBEsol": -0.18}, "initial-state_part_in_r²SCAN_eV": 1.13, "final-state_part_in_r²SCAN_eV": -1.23}], "in_r²SCAN": {"bader_charge_without_and_with_the_hole_e": [-1.11, -0.69], "species'_gain_of_bader_electrons_with_the_hole": 0.2, "range_of_the_like_atoms'_initial-state_shifts_from_this_one_eV": [-0.05, 0.05], "correction_for_the_hole's_images_already_included_eV": 2.98}}, {"line": "C 1s", "atom": "C3", "which_is": "C in C10H14IrO4, bonded to O and 2 C", "atoms_like_it_with_itself": 4, "bond_lengths_ang": {"O": [1.28], "C": [1.4, 1.5]}, "height_over_the_clean_face's_outermost_heavy_atom_ang": 3.0, "doubt": "Its energy was slow to settle, probably as electrons drifted into a level that the hole pulls down. So every functional's value may include some or all of that transfer, and a measured line may be split, or lie higher. ", "binding_energy_eV": {"r²SCAN": 291.33, "HSE06": 291.6, "PBEsol": 291.28}, "shifts": [{"from": "free Ir(acac)3's C bonded to O and 2 C", "eV": {"r²SCAN": -0.19, "HSE06": -0.22, "PBEsol": -0.19}, "initial-state_part_in_r²SCAN_eV": 1.11, "final-state_part_in_r²SCAN_eV": -1.3}], "in_r²SCAN": {"bader_charge_without_and_with_the_hole_e": [0.69, -0.41], "species'_gain_of_bader_electrons_with_the_hole": 0.3, "range_of_the_like_atoms'_initial-state_shifts_from_this_one_eV": [-0.06, 0.04], "correction_for_the_hole's_images_already_included_eV": 2.95}}, {"line": "C 1s", "atom": "C4", "which_is": "C in C10H14IrO4, bonded to 3 H and C", "atoms_like_it_with_itself": 4, "bond_lengths_ang": {"H": [1.09, 1.09, 1.09], "C": [1.5]}, "height_over_the_clean_face's_outermost_heavy_atom_ang": 3.5, "binding_energy_eV": {"r²SCAN": 290.08, "HSE06": 290.14, "PBEsol": 290.01}, "shifts": [{"from": "free Ir(acac)3's C bonded to 3 H and C", "eV": {"r²SCAN": -0.27, "HSE06": -0.28, "PBEsol": -0.34}, "initial-state_part_in_r²SCAN_eV": 0.9, "final-state_part_in_r²SCAN_eV": -1.17}], "in_r²SCAN": {"bader_charge_without_and_with_the_hole_e": [-0.01, -1.12], "species'_gain_of_bader_electrons_with_the_hole": 0.14, "range_of_the_like_atoms'_initial-state_shifts_from_this_one_eV": [-0.02, 0.17], "correction_for_the_hole's_images_already_included_eV": 3.12}}, {"line": "C 1s", "atom": "C5", "which_is": "C in C10H14IrO4, bonded to H and 2 C", "atoms_like_it_with_itself": 2, "bond_lengths_ang": {"H": [1.08], "C": [1.4, 1.4]}, "height_over_the_clean_face's_outermost_heavy_atom_ang": 3.2, "binding_energy_eV": {"r²SCAN": 289.09, "HSE06": 289.13, "PBEsol": 289.1}, "shifts": [{"from": "free Ir(acac)3's C bonded to H and 2 C", "eV": {"r²SCAN": -0.13, "HSE06": -0.13, "PBEsol": -0.19}, "initial-state_part_in_r²SCAN_eV": 1.05, "final-state_part_in_r²SCAN_eV": -1.18}], "in_r²SCAN": {"bader_charge_without_and_with_the_hole_e": [0.04, -1.27], "species'_gain_of_bader_electrons_with_the_hole": 0.19, "range_of_the_like_atoms'_initial-state_shifts_from_this_one_eV": [0.0, 0.1], "correction_for_the_hole's_images_already_included_eV": 3.03}}, {"line": "Si 2p3/2", "atom": "Si6", "which_is": "surface Si bonded to 3 Si, and to Ir of the species", "atoms_like_it_with_itself": 1, "bond_lengths_ang": {"Si": [2.4, 2.4, 2.44], "species Ir": [2.31]}, "height_over_the_clean_face's_outermost_heavy_atom_ang": 0.2, "binding_energy_eV": {"r²SCAN": 104.28, "HSE06": 104.39, "PBEsol": 104.41}, "shifts": [{"from": "the substrate's own line", "eV": {"r²SCAN": 0.43, "HSE06": 0.47, "PBEsol": 0.42}, "initial-state_part_in_r²SCAN_eV": 0.37, "final-state_part_in_r²SCAN_eV": 0.06}], "in_r²SCAN": {"bader_charge_without_and_with_the_hole_e": [0.7, -0.78], "correction_for_the_hole's_images_already_included_eV": 2.64}}], "agreement_of_the_functionals": {"shifts_whose_sign_they_agree_on": 5, "shifts_whose_sign_they_disagree_on": 0, "other_shifts_within_0.1_eV_of_zero_in_one_or_more": 1, "their_mean_span": "0.09 eV, or 24% of the shifts' mean size"}, "clean_face's_top_atoms'_binding_energies_in_r²SCAN_eV": ["Si bonded to H and 3 Si, 0.0 Å deep: 104.12", "Si bonded to 4 Si, 1.2 Å deep: 103.87"], "structure": {"about": "In Å, with z along the outward normal. The atoms with lines are numbered, and the rest of the species and the slab's nearest atoms follow.", "cell_ang": [[10.872, 0.0, 0.0], [0.0, 10.872, 0.0], [0.0, 0.0, 24.0]], "atoms": ["Ir1 0.00 0.00 0.00", "O2 -0.66 1.90 0.08", "C3 -1.81 2.16 0.56", "C4 -1.98 3.58 1.01", "C5 -2.86 1.25 0.74", "Si6 0.31 -0.30 -2.27", "C 3.77 1.13 1.56", "C 2.68 0.23 1.05", "O 1.77 0.85 0.40", "C 2.70 -1.15 1.33", "C 1.72 -2.10 1.02", "C 1.94 -3.54 1.37", "O 0.60 -1.87 0.44", "H 4.41 0.62 2.28", "H 4.37 1.49 0.72", "H 3.31 2.00 2.03", "H 3.57 -1.51 1.87", "H 1.04 -3.94 1.84", "H 2.80 -3.68 2.02", "H 2.10 -4.10 0.44", "C -4.07 -0.95 0.71", "C -2.84 -0.13 0.48", "O -1.83 -0.80 0.08", "H -4.43 -1.35 -0.24", "H -4.87 -0.38 1.17", "H -3.81 -1.81 1.33", "H -3.79 1.65 1.12", "H -3.02 3.85 1.15", "H -1.45 3.70 1.96", "H -1.51 4.26 0.29", "H 5.07 0.38 -1.12", "H -2.87 -2.80 -1.08", "H -0.35 -5.08 -1.10", "H 2.60 -2.48 -1.22", "H -3.20 3.10 -1.15", "Si -1.50 -1.18 -3.58", "Si 1.17 1.50 -3.60", "Si 2.03 -2.01 -2.52", "H 2.68 2.91 -1.08", "Si 4.68 0.76 -2.51", "Si -2.45 -3.03 -2.48", "Si -0.73 -4.70 -2.49", "Si 2.99 2.48 -2.48", "Si -3.50 3.49 -2.55"]}, "run_times": ["the ground state of a slab in VASP, in PBEsol and then r²SCAN, with its answer to a field (108 atoms): 557 s on 16 vCPUs (AMD EPYC).", "the ground state of a slab in VASP, in PBEsol and then r²SCAN and then HSE06 (108 atoms): 666 s on 16 vCPUs (AMD EPYC).", "a core hole of a slab in VASP, in PBEsol and then r²SCAN, 6 runs (108 atoms): 282 to 406 s each on 16 vCPUs (AMD EPYC, Intel Xeon).", "a core hole of a slab in VASP, in PBEsol and then r²SCAN and then HSE06, 6 runs (108 atoms): 403 to 559 s each on 16 vCPUs (AMD EPYC, Intel Xeon).", "a core hole of a slab in VASP, in r²SCAN (108 atoms): 455 s on 16 vCPUs (Intel Xeon).", "a core hole of a slab in VASP, in r²SCAN and then HSE06 (108 atoms): 565 s on 16 vCPUs (AMD EPYC)."]}